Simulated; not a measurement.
{"formula": "Sr6Ir5O15", "space_group": "R32", "property": "refractive index and optical absorption", "method": {"name": "r²SCAN by independent particles, moved to HSE06's gap, without excitons, local fields, phonons or spin–orbit coupling", "program": "The DFT code (and the DFT code for the ground state's spin–orbit coupling)", "known_error": "We have no test on magnets, and in our tests on 54 other crystals with direct gaps over 1.2 eV, it missed the refractive index measured below the gap by 3% on average."}, "notes": ["Spin–orbit coupling, which is left out, may change the gap and this spectrum.", "The onsets share the error of HSE06's gap. In our one test on a magnet of a 4d or 5d metal HSE06's gap was about 2 eV wider than the measured one, and in 44 magnetic insulators of 3d metals it missed by 0.7 eV on average.", "Coordinates of k are in the reciprocal axes of the conventional cell.", "The remaining notes are on the crystal's structure and ground state.", "The magnetic orders were compared without spin–orbit coupling, which is strong on Ir, and can change which is lowest.", "r²SCAN can choose the wrong magnetic order, or give one to a crystal that really has none."], "caution": "Some of these results are doubtful; see the notes after them.", "values": {"refractive_index_at_long_wavelengths": 2.6, "electronic_permittivity": 7.18, "refractive_index_at_589_nm": 4.34, "refractive_index_at_589_nm_by_polarisation": {"across c": 2.13, "along c": 8.78}, "birefringence_at_long_wavelengths": 1.383, "birefringence_at_589_nm": 6.684, "abbe_number": null, "onset_of_direct_absorption_at_1_per_μm_eV": 1.47, "onset_above_band_gap_eV": 0.07, "onset_of_direct_absorption_at_10_per_μm_eV": 2.02, "direct_absorption_at_589_nm_per_μm": 56, "efficiency_of_an_ideal_solar_cell_0.5_μm_thick_by_direct_absorption_percent": 26.2}, "structure": {"cell": {"a": 9.604, "c": 13.398}, "sites": [["Sr", "9d", 0.6459, 0, 0], ["Sr", "9e", 0.3245, 0, 0.5], ["Ir", "3a", 0, 0, 0], ["Ir", "6c", 0, 0, 0.2113], ["Ir", "6c", 0, 0, 0.4061], ["O", "9e", 0.8317, 0, 0.5], ["O", "18f", 0.016, 0.1747, 0.6879], ["O", "18f", 0.038, 0.8705, 0.1086]], "relaxed_in": "r²SCAN", "starting_structure": "a guess, made by putting other elements into another crystal's structure, and relaxing or resizing it with learned potentials"}, "ground_state": {"method": "r²SCAN", "program": "The DFT code, and the DFT code for spin–orbit coupling, in r²SCAN's locally collinear form", "energy_above_hull_meV_per_atom": 46, "magnetic_order": "ferromagnetic", "kind_of_order_is_decided_in_this_method": false}, "notes_on_the_results": {"notes": ["Every transition is moved up by 0.99 eV, which makes the least direct gap 1.47 eV, as in HSE06. The band gap in HSE06 is 1.39 eV, and without a phonon or the flip of a spin nothing is absorbed between the two.", "The transition across r²SCAN's least direct gap, at a point near k = (0.11, 0.56, 0.02), is weak: its Kane energy 2|p|²/m is 0.01 eV, as a mean over polarisations (0.02 across c and 0.00 along c). No transition at that point up to 3.0 eV higher has a mean Kane energy of 1 eV.", "Up to 8 eV, the mean ε₂, smoothed by 0.1 eV, has peaks of 0.77 at 1.5 eV, 25 at 2.1 eV, 2.7 at 4.8 eV and 9.6 at 6.9 eV.", "Light of 589 nm lies above the direct gap, so the index there is the real part of a complex one, which we haven't tested and which can change fast with the wavelength. The mean index doesn't rise from 656 nm to 486, where it is 3.74 and 1.53, so it has no Abbe number.", "The mean indices, the absorption, its onsets and the efficiency are from n and k averaged over the three principal polarisations, whose permittivities are the eigenvalues of the complex tensor. The electronic permittivity is the mean of those eigenvalues in the static limit, and so needn't be the mean index squared. At 589 nm the three polarisations have indices of 2.10, 2.15 and 8.78, and coefficients 4πk/λ of 1.6, 0.59 and 165 per μm. The calculated state has less symmetry than the space group, so the principal polarisations aren't those that the space group singles out, and this spectrum is that of one domain. A figure across c is from ε averaged over that plane. Where the polarisations differ much, a real film or powder can be far from their mean, depending on its grains' size and orientation.", "Sunlight (AM1.5G) offers 33.2 mA/cm² above the band gap of 1.39 eV, of which a film 500 nm thick on a mirror, with no reflection at its front, absorbs 26.2 by direct transitions. With only the radiative loss of a perfect absorber with that gap, a film's efficiency would be 26.2%. That is as uncertain as the absorption near the edge.", "Part of the solar current comes from photon energies at which a polarisation has a negative ε₁, and a flat face would reflect over 90% of its light. Leaving those k out would lower the efficiency from 26.2 to 23.1%.", "The shift exceeds the gap that it corrects, so the strength of the absorption near the edge is uncertain. Where that absorption is strong, the index is uncertain too, even at long wavelengths. In a magnet one shift for all transitions is crude, and those within an ion's own shell, which colour many such crystals, are missing. Its magnetic order, with its orbitals, has less symmetry than the given structure, and so adds to any difference between polarisations. Domains, or warmth, would average that part out. If p, d or f levels of Ir form a band edge, spin–orbit coupling mixes them, which can brighten a weak or forbidden transition, though not one that parity forbids.", "The order of its orbitals, or a slight distortion, splits polarisations that the given structure makes alike, so the spread of the onsets is unsure, and the birefringence may owe something to that order.", "HSE06 can hold up moments and open a false gap in a compound of a 4d or 5d metal that is really a metal, as many ruthenates and molybdates are.", "The remaining notes are on the crystal's structure and ground state.", "The magnetic order is undecided, since the lowest states are too close to rank with confidence. The spins lie 7.1 Å or more apart and hardly couple, so they would be paramagnetic at all but the lowest temperatures.", "A distortion to a lower symmetry strains the crystal by up to 0.2% and shifts atoms by up to 0.05 Å, which is averaged out in the structure that is given.", "Without a U, the gap in r²SCAN of a compound with moments on an open d shell can be several times too narrow.", "Spin–orbit coupling takes the ground state's largest spin moment from 0.42 to 0.13 μB.", "The two runs' gaps are 0.51 eV with the coupling and 0.46 eV without it, and the gap that is given adds that change to the ground state's own. With the coupling, single spins ended up to 87° from their starting order and axis, so its changes include that.", "With spin–orbit coupling, Ir's spin density can point many ways within each atom, and r²SCAN has no unique form for that. The run with it takes the locally collinear form, which follows the spin's direction at each point. The gap and Ir's spin can depend strongly on that choice, and on the code. The projected form, which is the DFT code's default and takes only the spin along one axis, tends to give narrower gaps, and the multicollinear form wider ones. None is known to be the most accurate."]}, "run_times": {"this_property": ["HSE06 single point with band energies (26 atoms, 3×3×3 k-mesh, bands at 8 k-points, spin-polarised): 2.7 min on 16 vCPUs (AMD EPYC).", "r²SCAN single point with independent-particle optics (26 atoms, 120 k-points, 60-point k-mesh for the optics, 250 bands, k·p interpolation between the k-points, spin-polarised): 2.3 min on 16 vCPUs (AMD EPYC).", "r²SCAN single point with independent-particle optics (26 atoms, 120 k-points, 1 k-point for the optics, 85 empty bands, spin-polarised): 1.9 min on 16 vCPUs (AMD EPYC).", "Together these used 1.8 vCPU-hours."]}}